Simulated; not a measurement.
{"formula": "Ra2MgCl6", "space_group": "P2_1/c", "property": "lattice thermal conductivity", "of": {"temperature_K": 600}, "method": {"name": "the phonons' Boltzmann equation with three-phonon, four-phonon and isotope scattering, and wave-like tunnelling between branches, on forces from r²SCAN+rVV10", "program": "The DFT code, phono3py 4.13 and FourPhonon 1.3, with our own scripts for the force constants", "known_error": "In our tests near 300 K, some in PBEsol, crystals that were too anharmonic for this method or had imaginary modes came out at 0.3 to 4 times the measured value."}, "notes": ["The crystal is taken as perfectly ordered, and any mixing of its elements on one kind of site, as in a solid solution, would usually lower the conductivity, and greatly if their masses differ widely.", "Ra is taken as one isotope, and the defects that radioactive decay leaves in a real crystal, which lower its conductivity, are left out.", "Wavevectors q are in the reciprocal axes of the conventional cell.", "The vibrations are calculated without spin–orbit coupling, which can shift them with such heavy atoms.", "The remaining notes are on the crystal's structure and ground state.", "Nearly all the compounds of Ra from which the hull is built are copies of like elements' compounds, so a missing competing phase is likelier than usual.", "The gap of a halide in r²SCAN+rVV10 is typically 25 to 35% too narrow, by our tests."], "caution": "Some of these results are doubtful; see the notes after them.", "values": {"conductivity_W_per_m_K": null}, "structure": {"cell": {"a": 6.993, "b": 6.97, "c": 12.091, "beta": 125.12}, "sites": [["Ra", "4e", 0.2575, 0.0329, 0.7512], ["Mg", "2a", 0, 0, 0], ["Cl", "4e", 0.2018, -0.0034, 0.2469], ["Cl", "4e", 0.2398, 0.7242, 0.0217], ["Cl", "4e", 0.2989, 0.2192, 0.025]], "relaxed_in": "r²SCAN+rVV10", "starting_structure": "a guess, made by putting other elements into another crystal's structure, with its cell estimated from like compounds, by learned potentials and a fit to DFT's volumes"}, "ground_state": {"method": "r²SCAN+rVV10", "program": "dft", "energy_above_hull_meV_per_atom": 3, "magnetic_order": "none"}, "notes_on_the_results": {"notes": ["The conductivity isn't settled, since in displacements as large as thermal motion's at 600 K the cubic forces are 30.0% of the harmonic ones, and we trust force constants of the lattice at rest only up to 30%. The fitted force constants give no imaginary phonon.", "Its phonons' widths are on average 16.7% of their frequencies, counting none as over 100%, where we trust this perturbation theory only up to 8%. The solution itself came to 0.37 W/(m K), as a mean over directions. That and the figures below may be far off, and count as no values. In our tests, crystals that were too anharmonic mostly came out at 0.4 to 0.9 times their measured conductivities, but CuI at 4 times. The force constants were fitted to the forces in 78 randomly displaced supercells, with Born charges found by perturbation theory with r²SCAN.", "By direction, the solution came to 0.37 W/(m K) along a, 0.36 along b and 0.36 along c.", "The heat capacity is 1.53 MJ/(m³ K). In displacements as large as classical thermal motion's, the cubic forces are 30% of the harmonic ones. The strongest bonds set that figure, which says little of a loosely held atom. Over all the modes, most of which carry little heat, the phonons' widths are on average 16.7% of their frequencies. Four-phonon collisions make 27% of the scattering of those that carry the heat.", "Half of the heat is carried by phonons below 26 cm⁻¹, and nine tenths below 174, in a spectrum that reaches 345 and whose widest gap runs from 256 to 309. Half is carried by free paths of over 1.9 nm, in modes that hold 1.3% of the heat capacity. Half is carried by phonons that are faster than 1.2 km/s, and half by those that live longer than 1.7 ps. These medians follow whichever modes still carry the heat, so more scattering can raise them.", "By frequency, in steps of 25 cm⁻¹ from zero, the shares of the heat are 48, 23, 3, 5, 6, 2, 3, 4 and 1%, with 5% above 225. By branch, counted from the lowest at each wavevector, the first 6 carry 20, 30, 12, 4, 2 and 2%, and the other 48 together 30%.", "These are the 8 modes with the largest shares of the heat on this mesh of 405 wavevectors, each with its number of equivalent wavevectors, its frequency, speed and lifetime, and their joint share: branch 2 at q = (0, 1/9, 0), ×2, 9 cm⁻¹, 1.8 km/s, 22 ps, 3.5%; branch 2 at q = (1/9, 0, −1/5), ×2, 10 cm⁻¹, 1.7 km/s, 15 ps, 2.7%; branch 1 at q = (1/9, 0, −1/5), ×2, 9 cm⁻¹, 1.5 km/s, 17 ps, 2.2%; branch 2 at q = (1/9, 1/9, −1/5), ×4, 14 cm⁻¹, 1.7 km/s, 7.5 ps, 2.2%; branch 2 at q = (1/9, 0, 0), ×2, 11 cm⁻¹, 1.7 km/s, 12 ps, 2.2%; branch 2 at q = (0, 1/9, 1/5), ×4, 15 cm⁻¹, 1.7 km/s, 6.3 ps, 1.8%; branch 2 at q = (1/9, 1/9, 0), ×4, 14 cm⁻¹, 1.6 km/s, 6.6 ps, 1.8%; branch 1 at q = (0, 1/9, 0), ×2, 8 cm⁻¹, 1.5 km/s, 15 ps, 1.7%. The modes nearest Γ also stand for the longer waves that the mesh misses, so their shares, and those of the lowest frequencies, depend on the mesh. The four-phonon rates are sampled at random, so the lifetime and share of a mode that is scattered mostly that way can be far off.", "It would be 15% higher without four-phonon scattering, the same with one isotope of each element, and the same by relaxation times, which treat every collision as resisting the flow. Tunnelling between modes gives 65% of it, or 0.24 W/(m K), which is left out of the shares of the heat above. Our own correction for the longest sound waves, which phono3py's mesh samples poorly, gives 4% of the conductivity. In grains of 100 nm, whose walls scatter every phonon, it is 0.36 W/(m K), or 97% as much. That includes 0.24 W/(m K) of tunnelling, which was calculated again with the walls' scattering added to the modes' widths. Of the heat in those grains, tunnelling aside, half is carried below 28 cm⁻¹ and nine tenths below 179, and the lowest three branches carry 59%. With tunnelling, the conductivity within such a grain is 0.36 W/(m K) along a, 0.35 along b and 0.36 along c. Tunnelling isn't calculated again for the mean values without four-phonon scattering and with one isotope of each element, but is held at 0.24 W/(m K).", "By the fitted force constants, the lowest optical mode at Γ is 26 cm⁻¹, moving the atoms mostly along b, with 85% of its kinetic energy on Ra and 15% on Cl; and the lowest mode of the waves that double the cell, at q = (0, 0, 1/2), is 18 cm⁻¹, moving the atoms mostly along b, with 77% of its kinetic energy on Ra and 22% on Cl. Under 40 cm⁻¹ the fit can be off by tens of cm⁻¹, and can hide a weak instability. A mode can be low because its atoms are heavy, so these shares needn't show which atom is held most loosely.", "At 600 K its phonons are strongly damped. Heat then also shifts their frequencies, which is left out, and can change the value by a third or more.", "A separate calculation of its harmonic spectrum, by frozen waves, found no imaginary mode at its own wavevectors."]}, "run_times": {"this_property": ["Drawing of randomly displaced supercells: 1 s on 4 vCPUs (Intel Xeon).", "r²SCAN+rVV10 single point, 82 runs: from 38 s (90 atoms, 1 k-point) to 4.5 min (72 atoms, 2 k-points) on 16 vCPUs, summing to 2.3 h.", "r²SCAN DFPT permittivity and Born charges with their ground state (18 atoms, 24 k-points, 96-point k-mesh for the field's response in a reduced basis): 4.0 min on 16 vCPUs (Intel Xeon).", "phono3py and FourPhonon, phonon Boltzmann transport with three-phonon scattering and randomly sampled four-phonon processes, after a fit of force constants to given forces (18 atoms, 405 three-phonon q-points): 4.3 min on 16 vCPUs (AMD EPYC).", "Together these used 38 vCPU-hours."]}}